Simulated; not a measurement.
{"formula": "Ca2PbUS6", "space_group": "R3", "property": "effective masses", "method": {"name": "r²SCAN+rVV10 without spin–orbit coupling or phonons, as the bare bands' conductivity masses, averaged over each edge's carriers at 300 K", "program": "The DFT code and BoltzTraP2 26.3.1"}, "notes": ["A carrier's mass is the harmonic mean over directions.", "The distance to the next band is the least at one k-point, among the states within 0.1 eV of the edge.", "A density-of-states mass gives the effective density of states at 300 K, and can lie under the conductivity mass where a band isn't parabolic.", "Values are capped at 50 mₑ. A heavier mass is only rough, and the interpolation's noise can make it far too light.", "In reality an actinide's 5f bands are much changed by spin–orbit coupling and by correlation, which are left out, so the figures for any edge that is made of them are only a rough guide.", "Coordinates of k are in the reciprocal axes of the conventional cell.", "The remaining notes are on the crystal's structure and ground state.", "Without spin–orbit coupling, the gap in r²SCAN+rVV10 of a compound of Pb, Bi or Po can be far wider than the real one, as it is in PbTe and Bi₂Te₃.", "With spin–orbit coupling a gap in r²SCAN+rVV10 is usually too narrow, so it needn't be nearer the real one than the gap without."], "caution": "Some of these results are doubtful; see the notes after them.", "structure": {"cell": {"a": 6.976, "c": 18.563}, "sites": [["Ca", "3a", 0, 0, 0], ["Ca", "3a", 0, 0, 0.4857], ["Pb", "3a", 0, 0, 0.2004], ["U", "3a", 0, 0, 0.686], ["S", "9b", 0.0078, 0.7178, 0.5988], ["S", "9b", 0.0106, 0.3739, 0.4263]], "relaxed_in": "r²SCAN+rVV10", "starting_structure": "a calculated one from the Alexandria database"}, "values": {"electron_mass_mₑ": "over 50", "electron_masses_by_direction_mₑ": {"in the ab plane": "over 50", "along c": "over 50"}, "electron_density_of_states_mass_mₑ": 35, "effective_density_of_conduction_states_at_300_K_per_cm3": 5.1e+21, "conduction_bottom_at": "zone-boundary point k = (0.5, 0, 0.5)", "distance_to_the_next_conduction_band_eV": 0.22, "hole_mass_mₑ": 1.2, "hole_masses_by_direction_mₑ": {"in the ab plane": 1.4, "along c": 0.88}, "hole_density_of_states_mass_mₑ": 1.1, "effective_density_of_valence_states_at_300_K_per_cm3": 2.8e+19, "valence_top_at": "Γ", "distance_to_the_next_valence_band_eV": 0.77}, "ground_state": {"method": "r²SCAN+rVV10", "program": "dft", "energy_above_hull_meV_per_atom": 109, "magnetic_order": "none"}, "notes_on_the_results": {"notes": ["Electrons, whose edge lies at the zone-boundary point k = (0.5, 0, 0.5): 270 mₑ in the ab plane and 760 along c, with a harmonic mean of 340. Their density-of-states mass, with all bands and valleys, is 34.8 mₑ. At the edge's own wavevector, the next band lies 0.38 eV higher. Among the states within 0.1 eV of the edge, that vertical distance falls to about 0.22 eV.", "HSE06 puts the conduction bottom at zone-boundary point k = (0, 0.5, 1), so the electrons' masses may differ from these.", "The gap of these bands, 0.65 eV, is well under HSE06's with spin–orbit coupling, 1.10, so their edges may be other states than the real ones, or have other shapes."], "on_the_method": {"known_error": "We have no test on bands as narrow as its electrons', whose masses depend strongly on the functional, and whose real carriers often hop as small polarons."}}, "run_times": {"this_property": ["r²SCAN+rVV10 single point with band energies, 5 runs (10 atoms, 98 k-points): from 10 s (bands at 40 k-points) to 30 s (bands at 320 k-points) on 16 vCPUs (Intel Xeon), summing to 1.7 min.", "BoltzTraP2, band interpolation and Boltzmann transport (10 atoms, 5 bands, 153 irreducible k-points): 4 s on 4 vCPUs (Intel Xeon).", "Together these used 27 vCPU-minutes."]}}